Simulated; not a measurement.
{"formula": "SrZnPdF6", "space_group": "P312", "property": "lattice thermal conductivity", "of": {"temperature_K": 300}, "method": {"name": "the phonons' Boltzmann equation with three-phonon, four-phonon and isotope scattering but none by spins, and wave-like tunnelling between branches, on forces from r²SCAN", "program": "The DFT code, phono3py 4.13 and FourPhonon 1.3, with our own scripts for the force constants", "known_error": "In our test of r²SCAN near 300 K on 44 crystals that are bonded in three dimensions, it lay typically 13% above single crystals' measured values and 50% above polycrystals', and one in ten was off by a factor of 2. None of those was a metal or a magnet, or held hydrogen."}, "notes": ["The crystal is taken as perfectly ordered, and any mixing of its elements on one kind of site, as in a solid solution, would usually lower the conductivity, and greatly if their masses differ widely.", "The conductivity is a mean over directions, for the perfect lattice as it is at 0 K, whether or not that survives to this temperature.", "The force constants were fitted to the forces in 158 randomly displaced supercells, with Born charges found by perturbation theory with PBEsol+U, on the crystal as relaxed in that, with a U of 3.5 eV on Pd.", "The forces are those of the ferromagnetic state that was calculated, at 0 K. Heat that the spins carry is left out, and so is their scattering of phonons. That scattering would lower the lattice's part, above all where the spins are disordered. In our test at 300 K, MnF₂, MnO and MnTe, and NiO and Fe₂O₃ with a U, came out at 0.7 to 1.4 times their measured conductivities, but Cr₂O₃ at 3.4 times.", "The strongest bonds set the cubic forces' share, which says little of a loosely held atom.", "The carriers' medians are weighted by the heat that each mode carries, and that of the free path needn't be the product of the other two. These medians follow whichever modes still carry the heat, so more scattering can raise them.", "Branches are counted from the lowest at each wavevector.", "The phonons' mesh has 1,331 wavevectors, and a listed mode's share of the heat is that of all its equivalent wavevectors together. The modes nearest Γ also stand for the longer waves that the mesh misses, so their shares, and those of the lowest frequencies, depend on the mesh.", "Tunnelling between branches is in the conductivity, and is left out of the shares of the heat and of the medians.", "The heat capacity and the diffusivity too are the vibrations' alone.", "Wavevectors q are in the reciprocal axes of the conventional cell.", "The remaining notes are on the crystal's structure and ground state.", "r²SCAN can choose the wrong magnetic order, or give one to a crystal that really has none."], "caution": "The crystal's structure or ground state is in some doubt; see the notes after the results.", "structure": {"cell": {"a": 5.49, "c": 5.186}, "sites": [["Sr", "1a", 0, 0, 0], ["Zn", "1d", "1/3", "2/3", 0.5], ["Pd", "1f", "2/3", "1/3", 0.5], ["F", "6l", 0.0196, 0.3649, 0.7186]], "relaxed_in": "r²SCAN", "starting_structure": "a calculated one from the Alexandria database"}, "values": {"conductivity_W_per_m_K": 2.8, "conductivity_by_axis_W_per_m_K": {"a": 2.9, "b": 2.9, "c": 2.6}, "isotopically_pure_conductivity_W_per_m_K": 2.8, "conductivity_in_100_nm_grains_W_per_m_K": 2.2, "conductivity_by_axis_within_one_100_nm_grain_W_per_m_K": {"a": 2.3, "b": 2.3, "c": 2.0}, "frequency_below_which_heat_is_carried_in_100_nm_grains_cm-1": {"50%": 54, "90%": 130}, "percent_of_heat_by_the_lowest_three_branches_in_100_nm_grains": 71, "lattice_thermal_diffusivity_mm2_per_s": 1.2, "isochoric_heat_capacity_MJ_per_m3_K": 2.44, "heat_carriers": {"median_free_path_nm": 17, "median_speed_km_per_s": 2.2, "median_lifetime_ps": 7.8, "percent_of_heat_capacity_that_carries_half_the_heat": 1.1}, "frequency_below_which_heat_is_carried_cm-1": {"50%": 44, "90%": 115}, "percent_of_heat_by_frequency_cm-1": {"0 to 20": 12, "20 to 40": 30, "40 to 60": 25, "60 to 80": 11, "80 to 100": 7, "100 to 120": 5, "120 to 140": 3, "140 to 160": 1, "160 to 180": 1, "over 180": 4}, "percent_of_heat_by_branch": {"1": 27, "2": 29, "3": 22, "4": 5, "5": 4, "6": 2, "7 to 27": 11}, "modes_that_carry_the_most_heat": [{"branch": 3, "at": "q = (1/11, 0, 0)", "equivalent_wavevectors": 6, "frequency_cm-1": 30, "speed_km_per_s": 4.7, "lifetime_ps": 24, "percent_of_heat": 5.3}, {"branch": 2, "at": "q = (1/11, 0, 1/11)", "equivalent_wavevectors": 12, "frequency_cm-1": 20, "speed_km_per_s": 2.8, "lifetime_ps": 35, "percent_of_heat": 4.6}, {"branch": 1, "at": "q = (1/11, 0, 1/11)", "equivalent_wavevectors": 12, "frequency_cm-1": 15, "speed_km_per_s": 2.0, "lifetime_ps": 58, "percent_of_heat": 3.9}, {"branch": 2, "at": "q = (1/11, 0, 0)", "equivalent_wavevectors": 6, "frequency_cm-1": 18, "speed_km_per_s": 2.7, "lifetime_ps": 48, "percent_of_heat": 3.6}, {"branch": 3, "at": "q = (1/11, 0, 1/11)", "equivalent_wavevectors": 12, "frequency_cm-1": 41, "speed_km_per_s": 4.4, "lifetime_ps": 11, "percent_of_heat": 3.5}, {"branch": 1, "at": "q = (1/11, 0, 0)", "equivalent_wavevectors": 6, "frequency_cm-1": 12, "speed_km_per_s": 1.8, "lifetime_ps": 63, "percent_of_heat": 2.0}, {"branch": 2, "at": "q = (2/11, 0, 1/11)", "equivalent_wavevectors": 12, "frequency_cm-1": 33, "speed_km_per_s": 2.8, "lifetime_ps": 18, "percent_of_heat": 1.8}, {"branch": 3, "at": "q = (1/11, 1/11, 0)", "equivalent_wavevectors": 6, "frequency_cm-1": 52, "speed_km_per_s": 4.7, "lifetime_ps": 9.6, "percent_of_heat": 1.5}], "heat_capacity_weighted_anharmonic_linewidth_percent_of_frequency": 3.5, "cubic_forces_at_classical_thermal_displacements_percent_of_harmonic": 26, "four_phonon_percent_of_heat_carrying_phonons_scattering": 12, "tunnelling_percent_of_conductivity": 11}, "ground_state": {"method": "r²SCAN", "program": "dft", "energy_above_hull_meV_per_atom": 42, "magnetic_order": "ferromagnetic", "kind_of_order_is_decided_in_this_method": false}, "notes_on_the_results": {"notes": ["The conductivity would be 12% higher without four-phonon scattering, and unchanged in the relaxation-time approximation.", "Our own correction for the longest sound waves, which phono3py's mesh samples poorly, gives 10% of the conductivity.", "The grains' walls are taken to scatter every phonon. The conductivity in grains includes 0.30 W/(m K) of tunnelling, which was calculated again with the walls' scattering added to the modes' widths. The values by axis within one grain include tunnelling.", "Tunnelling isn't calculated again for the mean values without four-phonon scattering and with one isotope of each element, but is held at 0.30 W/(m K).", "By the fitted force constants, the lowest optical mode at Γ is 86 cm⁻¹, with 69% of its kinetic energy on F and 30% on Sr; and the lowest mode of the waves that double the cell, at L, is 32 cm⁻¹, moving the atoms mostly perpendicular to c, with 37% of its kinetic energy on Sr, 27% on F, 22% on Pd and 14% on Zn. Under 40 cm⁻¹ the fit can be off by tens of cm⁻¹, and can hide a weak instability. A mode can be low because its atoms are heavy, so these shares needn't show which atom is held most loosely.", "A separate calculation of its harmonic spectrum, by frozen waves, found no imaginary mode at its own wavevectors.", "The remaining notes are on the crystal's structure and ground state.", "The magnetic order is undecided, since the lowest states are too close to rank with confidence.", "The gap depends on the order: in r²SCAN and on the same k-points, another state, with opposed spins and no net moment, has a gap that is 0.07 eV wider.", "Without a U, the gap in r²SCAN of a compound with moments on an open d shell can be several times too narrow."]}, "run_times": {"this_property": ["Drawing of randomly displaced supercells: 2 s on 4 vCPUs (AMD EPYC).", "r²SCAN single point, 116 runs (spin-polarised): from 6 s (36 atoms, 2×2×2 k-mesh) to 26 s (45 atoms, 9 k-points) on 16 vCPUs (AMD EPYC), summing to 27 min.", "r²SCAN single point, 46 runs (spin-polarised): from 17 s (27 atoms, 2×2×2 k-mesh) to 25 s (27 atoms, 12 k-points) on 4 vCPUs (AMD EPYC), summing to 17 min.", "PBEsol+U single point, 2 runs (9 atoms, spin-polarised): 8 s (81 k-points) and 15 s (7×7×7 k-mesh) on 4 vCPUs (AMD EPYC).", "PBEsol+U relaxation (9 atoms, 81 k-points, spin-polarised, 5 steps): 14 s on 4 vCPUs (AMD EPYC).", "PBEsol+U single point with band energies, 3 runs (9 atoms, 7×7×7 k-mesh, spin-polarised): from 19 s (bands at 30 k-points) to 25 s (bands at 68 k-points) on 4 vCPUs (AMD EPYC), summing to 64 s.", "PBEsol+U DFPT permittivity and Born charges with their ground state (9 atoms, 81 k-points, further k-points of its own for the field's response, spin-polarised): 33 s on 4 vCPUs (AMD EPYC).", "phono3py and FourPhonon, phonon Boltzmann transport with three-phonon scattering and randomly sampled four-phonon processes, after a fit of force constants to given forces (9 atoms, 1,331 three-phonon q-points): 5.7 min on 16 vCPUs (AMD EPYC).", "Together these used 9.9 vCPU-hours."]}}